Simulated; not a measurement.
{"formula": "PdAuBi4", "space_group": "I4/mcm", "property": "Mössbauer parameters", "of": {"nucleus": "197Au"}, "method": {"name": "r²SCAN+rVV10", "program": "dft", "known_error": "Those of linear gold(I) were 11 to 38% too small, and those of square-planar gold(III) up to 1.9 mm/s off, most of all where the measured one is near zero."}, "notes": ["Spin–orbit coupling is left out, which can move the gradients at and beside Au and Bi. In our tests it moved some heavy elements' by next to nothing, and Bi's in Bi₂Se₃ by over half."], "values": {"sites": {"Au": {"isomer_shift_mm_per_s": null, "quadrupole_splitting_mm_per_s": -0.29, "Vzz_1e21_V_per_m2": -2.76, "asymmetry": 0, "Vzz_axis": "along c (towards a neighbouring Pd)"}}}, "structure": {"cell": {"a": 6.95, "c": 12.638}, "sites": [["Pd", "4a", 0, 0, 0.25], ["Au", "4c", 0, 0, 0], ["Bi", "16l", 0.1633, 0.6633, 0.1304]], "relaxed_in": "r²SCAN+rVV10", "starting_structure": "a calculated one from the Alexandria database"}, "ground_state": {"method": "r²SCAN+rVV10", "program": "dft", "energy_above_hull_meV_per_atom": 82, "magnetic_order": "none"}, "notes_on_the_results": {"notes": ["The parameters are for atoms at rest. Velocities are for the γ ray of 77.3 keV. The splitting has the sign of eQVzz, for the ground level's tabulated quadrupole moment Q of +547 mb (Stone, IAEA, INDC(NDS)-0833, 2021).", "At Au the isomer shift comes out as +1.87 mm/s.", "At Au, a coarser mesh of k-points changes the quadrupole splitting by 0.05 mm/s.", "By Löwdin's projections in the DFT code, Au's d orbitals hold 9.70 electrons, and dxy + dx²−y² − (dxz + dyz)/2 − dz² is 0.00, with z along the axis of Vzz. These counts move charge from anions to cations, so they compare only between sites with like neighbours, and to about 0.03 electron. A positive imbalance makes Vzz more positive, but uneven p orbitals, which aren't counted, often outweigh it.", "The isomer shift is against a source in Pt, from the density at the nucleus by a straight line that is fitted to the measured shifts of 12 sites. It misses those by nearly a fifth of their range, so the shift isn't given as a value.", "The remaining notes are on the crystal's structure and ground state.", "Another structure of this formula, one from Alexandria in space group P2_1/c, lies 64 meV per atom below the crystal."]}, "run_times": {"this_property": ["r²SCAN+rVV10 single point with electric field gradients (12 atoms, 600 k-points): 37 s on 4 vCPUs (Intel Xeon).", "r²SCAN+rVV10 single point with electric field gradients on a coarser k-mesh as a check (12 atoms, 288 k-points): 29 s on 4 vCPUs (Intel Xeon).", "r²SCAN+rVV10 single point (12 atoms, 288 k-points): 72 s on 4 vCPUs (Intel Xeon).", "Together these used 9.2 vCPU-minutes."]}}